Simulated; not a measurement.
{"formula": "CaNb2O6", "space_group": "Pbcn", "property": "an insulator's gap by self-consistent GW, with excitons in the screening", "method": {"name": "QSGW with the vertex, starting from the crystal as relaxed in r²SCAN", "program": "VASP 6.6.1; our DFT code", "as_run": ["QSGW with the vertex, by VASP on top of our DFT code's G₀W₀, on the structure that r²SCAN relaxed in our DFT code, without spin–orbit coupling or phonons. Starting from HSE06, the levels and orbitals are iterated in both G and the screening, first plainly and then with the attraction between electrons and holes in the screening."], "in_general": "Quasiparticle self-consistent GW, with a vertex that adds the attraction between electrons and holes to its screening, and so removes most of plain QSGW's excess. A like method missed measured gaps by 0.3 eV on average over 101 crystals (Großmann and colleagues, 2025). Spin–orbit coupling and phonons, which both narrow gaps, are left out. Our DFT code calculates the first step and VASP the further cycles. Our own scripts extrapolate the first step in plane waves and k-points, add the cycles' change, corrected for their coarse mesh, and interpolate onto denser bands.", "caveats": ["The vertex's step is from 4 k-points, with 108 filled bands and 23 empty ones. The numerical error is about ±0.72 eV, its largest part from the vertex's bands and cycles."]}, "notes": ["QSGW with the vertex, by VASP on top of our DFT code's G₀W₀, on the structure that r²SCAN relaxed in our DFT code, without spin–orbit coupling or phonons. Starting from HSE06, the levels and orbitals are iterated in both G and the screening, first plainly and then with the attraction between electrons and holes in the screening.", "The attraction between electrons and holes makes the electrons screen more strongly, and that is what narrows the gap."], "values": {"band_gap_by_QSGW_with_the_vertex_in_eV": null, "least_direct_gap_by_QSGW_with_the_vertex_in_eV": null}, "structure": {"cell": {"a": 15.001, "b": 5.784, "c": 5.218}, "sites": [["Ca", "4c", 0, 0.2221, 0.25], ["Nb", "8d", 0.1651, 0.3138, 0.7009], ["O", "8d", 0.0884, 0.0986, 0.5954], ["O", "8d", 0.0997, 0.4304, 0.9916], ["O", "8d", 0.243, 0.3599, 0.3766]], "relaxed_in": "r²SCAN", "starting_structure": "a measured one from the Crystallography Open Database"}, "notes_on_the_results": {"notes": ["Band gap by QSGW with the vertex: not settled. It is roughly 6.7 eV, but the error is too large to count it.", "Between the two edge states HSE06 gives a gap of 5.34 eV, one step of GW from it gives 6.21, QSGW gives 6.87 and QSGW with the vertex gives 6.71."]}, "run_times": {"this_calculation": ["Our DFT code, G₀W₀@HSE06 quasiparticle energies with their ground state (36 atoms, 9 k-points, 1,172 bands, 100 eV screening cutoff): 13 min on 16 vCPUs (AMD EPYC).", "Our DFT code, G₀W₀@HSE06 quasiparticle energies with their ground state (36 atoms, 18 k-points, 1,172 bands, 100 eV screening cutoff): 37 min on 60 vCPUs (AMD EPYC).", "Our DFT code, G₀W₀@r²SCAN quasiparticle energies with their ground state (36 atoms, 2 k-points, 1,172 bands, 100 eV screening cutoff): 5.5 min on 4 vCPUs (Intel Xeon).", "Our DFT code, G₀W₀@r²SCAN quasiparticle energies with their ground state, 2 runs (36 atoms, 2 k-points): 3.1 min (1,250 bands, 105 eV screening cutoff) and 13 min (2,323 bands, 165 eV screening cutoff) on 16 vCPUs.", "Our DFT code, G₀W₀@r²SCAN quasiparticle energies with their ground state (36 atoms, 2 k-points, 4,454 bands, 260 eV screening cutoff): 24 min on 60 vCPUs (Intel Xeon).", "Our DFT code, r²SCAN single point with band energies, 2 runs (36 atoms, 24 k-points): 17 s (bands at 6 k-points) and 27 s (bands at 1 k-point) on 4 vCPUs (AMD EPYC)."]}}